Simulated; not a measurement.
{"formula": "NbPt9Ga2", "space_group": "P4/mmm", "property": "electric field gradients and quadrupole couplings", "method": {"name": "r²SCAN", "program": "dft", "known_error": "These runs use's own PAW data, which differ from the ground state's."}, "notes": ["The gradients are for atoms at rest. Vzz is the tensor's principal value of largest size. A coupling is the size of eQVzz/h, for the isotope's tabulated quadrupole moment Q (Stone, IAEA, INDC(NDS)-0833, 2021). A site's number counts its element's sites in the structure's order.", "Spin–orbit coupling is left out, which can move the gradients at and beside Pt. In our tests it moved some heavy elements' by next to nothing, and Bi's in Bi₂Se₃ by over half."], "caution": "Some of these results are doubtful; see the notes after them.", "values": {"sites": {"Nb": {"Vzz_1e21_V_per_m2": 1.23, "asymmetry": 0.0, "isotope": "93Nb", "quadrupole_coupling_size_MHz": 9.55, "highest_NQR_line_MHz": 1.59}, "Pt1": {"Vzz_1e21_V_per_m2": -5.37, "asymmetry": 0.0, "Vzz_axis": "along c"}, "Pt2": {"Vzz_1e21_V_per_m2": -14.3, "asymmetry": 0.02, "Vzz_axis": "at right angles to c"}, "Pt3": {"Vzz_1e21_V_per_m2": -13.9, "asymmetry": 0.0, "Vzz_axis": "along c"}, "Pt4": {"Vzz_1e21_V_per_m2": -12.3, "asymmetry": 0.1, "Vzz_axis": "at right angles to c"}, "Ga": {"Vzz_1e21_V_per_m2": 0.5, "asymmetry": 0.0, "isotope": "69Ga", "quadrupole_coupling_size_MHz": 2.08, "highest_NQR_line_MHz": 1.04}}}, "structure": {"cell": {"a": 3.94, "c": 11.756}, "sites": [["Nb", "1a", 0, 0, 0], ["Pt", "1c", 0.5, 0.5, 0], ["Pt", "2e", 0, 0.5, 0.5], ["Pt", "2h", 0.5, 0.5, 0.3325], ["Pt", "4i", 0, 0.5, 0.165], ["Ga", "2g", 0, 0, 0.3419]], "relaxed_in": "r²SCAN", "starting_structure": "a calculated one from the Alexandria database"}, "ground_state": {"method": "r²SCAN", "program": "dft", "energy_above_hull_meV_per_atom": 0, "magnetic_order": "none"}, "notes_on_the_results": {"notes": ["By Löwdin's projections in the DFT code, Pt2's d orbitals hold 8.99 electrons, and dxy + dx²−y² − (dxz + dyz)/2 − dz² is +0.03, with z along the axis of Vzz; Pt3's d orbitals hold 8.99 electrons, and dxy + dx²−y² − (dxz + dyz)/2 − dz² is +0.04, with z along the axis of Vzz; Pt4's d orbitals hold 8.95 electrons, and dxy + dx²−y² − (dxz + dyz)/2 − dz² is −0.01, with z along the axis of Vzz. These counts move charge from anions to cations, so they compare only between sites with like neighbours, and to about 0.03 electron. A positive imbalance makes Vzz more positive, but uneven p orbitals, which aren't counted, often outweigh it.", "The gradient at Pt1, Pt2, Pt3 and Pt4 is what is left of large parts that cancel.", "At Nb and Ga, a coarser mesh of k-points may change the gradient by up to a quarter, or by 0.04 × 10²¹ V/m² where it is small.", "We haven't compared a gradient at Pt1, Pt2, Pt3 and Pt4 with measurement, so the known error doesn't cover it."]}, "run_times": {"this_property": ["r²SCAN single point with electric field gradients (12 atoms, 1,014 k-points): 1.7 min on 4 vCPUs (Intel Xeon).", "r²SCAN single point with electric field gradients on a coarser k-mesh as a check (12 atoms, 486 k-points): 20 s on 4 vCPUs (Intel Xeon).", "r²SCAN single point (12 atoms, 486 k-points): 47 s on 4 vCPUs (AMD EPYC).", "Together these used 11 vCPU-minutes."]}}